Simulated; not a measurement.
{"formula": "Hf2ON2", "space_group": "P1", "property": "orbital make-up of the electronic states", "method": {"name": "r²SCAN, with Löwdin's projections of the states", "program": "our DFT code", "known_error": "In our tests on 61 crystals, our DFT code and VASP agreed within 0.05 eV on a centre and 1 point on a share nine times in ten, but another choice of orbitals often changes a share by 10 to 60% of itself, and typically moves a centre by 0.1 eV, or by 0.3 for an early metal's d and 0.7 for a metal's p."}, "notes": ["Our DFT code projects the states on free atoms' orbitals, made orthogonal by Löwdin's method, and our own script averages over energy, so counts and shares are approximate.", "A shell's centre is the mean energy of the middle 80% of its filled states, over all its element's atoms, and its marks are the means around their 10% and 90% points. Its count includes its share of the bonds, so a formally empty shell has one too.", "What a shell has below the lowest energy that is counted, as in the 2s bands of N, O and F, is left out, so its count can be short.", "Energies are from the valence-band top, and states are counted down to −12 eV. A shell may have gaps between its marks, so its centre is a mean and needn't be a level. Weight in a distant band can pull a mark far out, and the centre too.", "The shares of the highest filled and the lowest empty state are means over any states that are degenerate with them. Those within 0.3 eV can differ, since a flatter band nearby can outweigh that state.", "The rest of the states lies in shells that aren't named, such as most elements' outer s, or in no orbital, as between the atoms. Most metals' empty p shells aren't projected on, so their neighbours' counts and shares take in part of that weight.", "These states are calculated without spin–orbit coupling, which would split Hf 5d.", "The remaining notes are on the crystal's structure and ground state.", "The gap in r²SCAN is typically 20 to 30% too narrow, by our tests."], "structure": {"cell": {"a": 8.7, "b": 8.702, "c": 8.703, "alpha": 109.52, "beta": 109.36, "gamma": 109.45}, "sites": [["Hf", "1a", 0, 0, 0], ["Hf", "1a", 0.0058, 0.5064, 0.5041], ["Hf", "1a", 0.0449, 0.2821, 0.8274], ["Hf", "1a", 0.2334, 0.2582, 0.548], ["Hf", "1a", 0.2487, 0.0335, 0.7781], ["Hf", "1a", 0.2544, 0.5417, 0.3023], ["Hf", "1a", 0.2888, 0.8242, 0.0372], ["Hf", "1a", 0.4664, 0.7825, 0.75], ["Hf", "1a", 0.5027, 0.0713, 0.5673], ["Hf", "1a", 0.5104, 0.5772, 0.0725], ["Hf", "1a", 0.548, 0.2901, 0.3308], ["Hf", "1a", 0.7249, 0.7592, 0.5415], ["Hf", "1a", 0.7411, 0.0271, 0.2806], ["Hf", "1a", 0.7587, 0.5492, 0.7838], ["Hf", "1a", 0.8023, 0.3247, 0.0518], ["Hf", "1a", 0.9779, 0.7901, 0.2601], ["O", "1a", 0.2495, 0.574, 0.0541], ["O", "1a", 0.2942, 0.0889, 0.0642], ["O", "1a", 0.4768, 0.4861, 0.2705], ["O", "1a", 0.5314, 0.0781, 0.835], ["O", "1a", 0.7075, 0.519, 0.0121], ["O", "1a", 0.7924, 0.2987, 0.7786], ["O", "1a", 0.9785, 0.274, 0.5646], ["O", "1a", 0.9993, 0.0576, 0.2611], ["N", "1a", 0.0199, 0.2672, 0.063], ["N", "1a", 0.0278, 0.5835, 0.2998], ["N", "1a", 0.0315, 0.7666, 0.0316], ["N", "1a", 0.2119, 0.771, 0.7583], ["N", "1a", 0.2237, 0.9921, 0.5167], ["N", "1a", 0.2646, 0.5023, 0.5278], ["N", "1a", 0.3023, 0.3138, 0.8255], ["N", "1a", 0.4875, 0.3141, 0.5552], ["N", "1a", 0.4949, 0.8102, 0.516], ["N", "1a", 0.5171, 0.0283, 0.322], ["N", "1a", 0.5284, 0.7952, 0.0162], ["N", "1a", 0.7245, 0.7801, 0.8078], ["N", "1a", 0.7455, 0.2608, 0.241], ["N", "1a", 0.769, 0.8071, 0.3315], ["N", "1a", 0.7986, 0.5495, 0.5601], ["N", "1a", 0.9865, 0.0056, 0.7465]], "relaxed_in": "r²SCAN", "starting_structure": "a calculated one from the Materials Project"}, "values": {"filled_shells": {"Hf 5d": {"electrons_per_atom": 1.9, "centre_eV": -3.43, "lower_mark_eV": -5.3, "upper_mark_eV": -1.3}, "O 2p": {"electrons_per_atom": 5.0, "centre_eV": -4.14, "lower_mark_eV": -5.5, "upper_mark_eV": -1.8}, "N 2p": {"electrons_per_atom": 4.2, "centre_eV": -2.3, "lower_mark_eV": -4.4, "upper_mark_eV": -0.7}}, "shares_within_0.3_eV_of_the_valence_band_top_percent": {"N 2p": 81, "Hf 5d": 10, "O 2p": 5, "the rest": 5}, "shares_within_0.3_eV_of_the_conduction_band_bottom_percent": {"Hf 5d": 89, "N 2p": 7, "O 2p": 2, "the rest": 3}, "shares_of_the_highest_filled_state_percent": {"N 2p": 83, "Hf 5d": 10, "O 2p": 2, "the rest": 5}, "shares_of_the_lowest_empty_state_percent": {"Hf 5d": 91, "N 2p": 6, "O 2p": 2, "the rest": 2}}, "ground_state": {"method": "r²SCAN", "program": "our DFT code", "energy_above_hull_meV_per_atom": 0, "magnetic_order": "none"}, "run_times": {"this_property": ["Our DFT code, r²SCAN single point with density of states (40 atoms, 4×4×4 k-mesh, 8×8×8 k-mesh for the density of states): 15 min on 16 vCPUs (AMD EPYC)."]}}